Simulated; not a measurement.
{"formula": "TaNi4Pt", "space_group": "F-43m", "property": "magnetic moments under pressure", "method": {"name": "r²SCAN, from cells of slightly less and more volume with the shape and atoms relaxed, at 0 K", "program": "dft", "known_error": "In our tests of r²SCAN on three strongly magnetic metals, the net moment's fall with pressure was within 12% of the measured one in two of them, but three times too small in YFe₂, and in 29 crystals whose d ln m/d ln V was 1 or more, another meta-GGA found no magnetic order in half, and typically differed by a factor of two in the rest."}, "notes": ["The values leave out spin–orbit coupling."], "caution": "The crystal's structure or ground state is in some doubt; see the notes after the results.", "structure": {"cell": {"a": 6.621}, "sites": [["Ta", "4a", 0, 0, 0], ["Ni", "16e", 0.6248, 0.6248, 0.6248], ["Pt", "4c", 0.25, 0.25, 0.25]], "relaxed_in": "r²SCAN", "starting_structure": "a calculated one from the Alexandria database"}, "values": {"log_moment_slope_with_log_volume": 3.21, "hydrostatic_bulk_modulus_GPa": 259}, "ground_state": {"method": "r²SCAN", "program": "dft", "energy_above_hull_meV_per_atom": 0, "magnetic_order": "ferromagnetic", "kind_of_order_is_decided_in_this_method": false}, "notes_on_the_results": {"notes": ["With 2% less and more volume (steps of 0.02 in ln V), and the shape and atoms relaxed, in the same magnetic order, the pressure changes by +5.42 and −4.93 GPa, which is a bulk modulus of 259 GPa.", "The integral of the spin density's size, which is 0.21 μB per atom, changes by −6.62% when squeezed and by +6.22% when stretched, so d ln m/d ln V is 3.21. The net moment changes by −0.052 and +0.048 μB per formula unit.", "The remaining notes are on the crystal's structure and ground state.", "The magnetic order is undecided, since the lowest states are too close to rank with confidence. DFT often gives a metal weak moments that the real one lacks, so this one's may not be real."]}, "run_times": {"this_property": ["r²SCAN relaxation in a fixed cell, 3 runs (6 atoms, 11×11×11 k-mesh, spin-polarised, 1 step): 9 s each on 16 vCPUs, summing to 27 s."]}}